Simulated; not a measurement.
{"formula": "La4NS3Cl3", "space_group": "P6_3mc", "property": "vacancy", "of": {"defect": "N vacancy", "charge": 0}, "method": {"name": "r²SCAN supercell, relaxed in a fixed cell", "program": "dft", "known_error": "In 25 pure metals the vacancy's energy was 0.3 eV from the measured one on average and up to 1.1 eV off, and five vacancies other than O's in compounds with a gap were 0.2 to 1.1 eV too low; no alloy or metallic compound was checked, and of magnetic compounds only two oxides, whose O vacancies were 0.3 and 0.9 eV too high."}, "notes": ["It is in a supercell of 66 atoms that repeats every 11.8 Å.", "In the compound the chemical potential of N is at most its element's, and wherever it is lower, the vacancy costs less by as much.", "Only the neutral defect was calculated, though in a crystal with a gap a charged one may cost less.", "The remaining notes are on the crystal's structure and ground state.", "The gap in r²SCAN is typically 20 to 30% too narrow, by our tests."], "structure": {"cell": {"a": 9.456, "c": 7.032}, "sites": [["La", "2b", "1/3", "2/3", 0], ["La", "6c", 0.2011, 0.7989, 0.4583], ["N", "2b", "1/3", "2/3", 0.3443], ["S", "6c", 0.4685, 0.5315, 0.7392], ["Cl", "6c", 0.1312, 0.8688, 0.0673]], "relaxed_in": "r²SCAN", "starting_structure": "a calculated one from the Materials Project"}, "values": {"formation_energy_with_its_atom_put_in_its_element_eV": 4.42, "the_same_with_no_atom_moved_eV": 4.63, "element_as": "N₂ molecules", "change_of_net_moment_muB": 1.0}, "ground_state": {"method": "r²SCAN", "program": "dft", "energy_above_hull_meV_per_atom": 0, "magnetic_order": "none"}, "notes_on_the_results": {"notes": ["Relaxing moves the nearest atoms: 4 La by between 0.02 Å inwards and 0.09 Å outwards.", "The crystal's gap in r²SCAN is 3.36 eV, and the vacancy leaves 2.0 electrons in it, about 2.2 eV above the valence band, and 1.0 electrons in it, about 2.6 eV above the valence band.", "A learned potential (PET-OMat) gave DFT its first guess, and found no other low minimum by pushing the atoms around this vacancy."]}, "run_times": {"this_property": ["The learned potential PET-OMat, relaxations of a supercell with a vacancy (65 atoms, 1 defect position): 35 s on 16 vCPUs (AMD EPYC).", "r²SCAN relaxation in a fixed cell, 3 runs (4 k-points): from 26 s (65 atoms, 7 steps) to 42 s (65 atoms, spin-polarised, 5 steps) on 16 vCPUs (AMD EPYC), summing to 1.7 min.", "r²SCAN single point, 4 runs (65 atoms, spin-polarised): from 26 s (4 k-points) to 96 s (3×3×3 k-mesh) on 16 vCPUs (AMD EPYC), summing to 3.0 min.", "r²SCAN single point, 2 runs (22 atoms): 12 s (12 k-points) and 35 s (81 k-points) on 4 vCPUs (AMD EPYC).", "Together these used 88 vCPU-minutes.", "Its runs, timed or not, include those on the perfect crystal, but not any shared ones behind its element's energy."]}}